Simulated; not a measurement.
{"formula": "Tl2InPaS4", "space_group": "P2/m", "property": "a calculation that gave no result", "of": {"calculation": "an absorption spectrum with spin–orbit coupling", "settings": {"gap": "HSE06", "wavelength": 589, "thickness": 500}}, "method": {"name": "an absorption spectrum with spin–orbit coupling, for the crystal as relaxed in r²SCAN+rVV10", "program": "dft"}, "notes": ["The remaining notes are on the crystal's structure and ground state.", "Few compounds of Pa have been made, so a missing competing phase is likelier than usual.", "The ground state's two gaps alone don't show whether spin–orbit coupling has inverted the bands."], "caution": "The crystal's structure or ground state is in some doubt; see the notes after the results.", "structure": {"cell": {"a": 7.512, "b": 4.089, "c": 7.522, "beta": 107.66}, "sites": [["Tl", "1a", 0, 0, 0], ["Tl", "1e", 0.5, 0.5, 0], ["In", "1f", 0, 0.5, 0.5], ["Pa", "1g", 0.5, 0, 0.5], ["S", "2m", 0.28, 0, 0.7016], ["S", "2n", 0.2915, 0.5, 0.3]], "relaxed_in": "r²SCAN+rVV10", "starting_structure": "a calculated one from the Alexandria database"}, "ground_state": {"method": "r²SCAN+rVV10", "program": "dft", "energy_above_hull_meV_per_atom": 81, "magnetic_order": "none", "kind_of_order_is_decided_in_this_method": false}, "notes_on_the_results": {"notes": ["With spin–orbit coupling r²SCAN's bands have no gap, against 0.10 eV without it, and a metal's spectrum with the coupling hasn't been set up here.", "The remaining notes are on the crystal's structure and ground state.", "A rougher run with a net moment of 1 μB held in the primitive cell lay 12.9 meV per atom lower, so a state with moments probably lies lower.", "In r²SCAN+rVV10, a gap as narrow as this crystal's is often half the real one, or less."]}, "run_times": {"this_calculation": ["r²SCAN single point, 2 runs (8 atoms): 9 s (48 k-points) and 14 s (180 k-points) on 4 vCPUs (Intel Xeon).", "r²SCAN single point with band energies (8 atoms, 96 k-points, bands at 182 k-points): 5 s on 16 vCPUs (AMD EPYC).", "r²SCAN single point with band energies, 2 runs (8 atoms, 96 k-points): 16 s (bands at 15 k-points) and 19 s (bands at 52 k-points) on 4 vCPUs (Intel Xeon).", "r²SCAN+SOC single point with band energies (8 atoms, 72 k-points, with a search for the band edges over many further k-points): 12 s on 16 vCPUs (Intel Xeon).", "Together these used 8.4 vCPU-minutes."]}}